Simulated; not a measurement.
{"formula": "Cu2CdSnTeSe3", "space_group": "Cm", "property": "point defect", "of": {"defect": "Se vacancy", "site": ["Se", "2a", 0.8825, 0, 0.7668]}, "method": {"name": "HSE06 supercell at one k-point, with the atoms held where r²SCAN+rVV10 left them after a search in PBEsol, and corrected for its size", "program": "VASP 6.6.1, with our DFT code for the band gap and the permittivities, and pydefect 0.10.1 for the correction", "known_error": "Seven anion vacancies' levels were 0.5 eV from measured ones on average; those tests had no host whose gap r²SCAN closes."}, "notes": ["The remaining notes are on the crystal's structure and ground state.", "r²SCAN+rVV10 puts Cu's and Ag's filled d levels too high, so such a compound's gap is typically 0.6 to 1.1 eV too narrow, and can close."], "caution": "Some of these results are doubtful; see the notes after them.", "structure": {"cell": {"a": 8.385, "b": 8.365, "c": 7.141, "beta": 125.45}, "sites": [["Cu", "4b", 0, 0.237, 0], ["Cd", "2a", 0.4948, 0, 0.4763], ["Sn", "2a", 0.98, 0, 0.4839], ["Te", "2a", 0.383, 0, 0.777], ["Se", "2a", 0.8825, 0, 0.7668], ["Se", "4b", 0.352, 0.257, 0.2074]], "relaxed_in": "r²SCAN+rVV10", "starting_structure": "a calculated one from the Open Quantum Materials Database"}, "values": {"host_band_gap_eV": 0.6, "stable_charges": [0], "further_charges_may_be_stable": true, "transition_levels": []}, "ground_state": {"method": "r²SCAN+rVV10", "program": "our DFT code", "energy_above_hull_meV_per_atom": 21, "magnetic_order": "none"}, "repeats": [{"of": "the study of a defect in HSE06", "report": ["Our DFT code repeated one HSE06 run for each charge that counts, on the structure that was picked from VASP's runs, with its own PAW files. Counting from the valence-band top, it has no level in the gap. VASP's values are in brackets. The gap, the step from the supercell's k-point to the true valence-band top and the permittivity weren't repeated. Our DFT code's orbitals weren't examined, so VASP's runs decide which states count.", "VASP finds no donor level, and the states that our DFT code repeated give none. VASP finds no acceptor level, and the states that our DFT code repeated give none."], "run_times": {"this_calculation": ["Our DFT code, HSE06 single point, 2 runs (1 k-point): 77 s (48 atoms) and 3.4 min (47 atoms) on 16 vCPUs.", "Our DFT code, r²SCAN+rVV10 single point with band energies (8 atoms, 100 k-points, bands at 26 k-points): 22 s on 4 vCPUs (AMD EPYC).", "Together these used 76 vCPU-minutes."]}}], "notes_on_the_results": {"notes": ["Charges from +2 to 0 were calculated, in a supercell of 48 atoms whose images lie 11.0 Å apart. There, at one mean-value k-point, away from Γ, VASP relaxed seven defect structures with PBEsol, and then, with r²SCAN+rVV10, the best at each charge that the defect held. A relaxation stops, often at its first step in the second functional, once it is predicted to gain under 4 meV more in the first or 8 meV in the second, and that gain is counted. One that runs out of steps may have up to 50 meV left. The size correction (after Kumagai and Oba) uses a static permittivity of 13.0 to 13.8 by axis, from our DFT code's perturbation theory with r²SCAN. That functional gives this crystal next to no gap, so the permittivity is a rough one, from a coarse k-mesh that avoids the points of high symmetry. Of two sites it is on the one that is lowest at a charge of +2, by 0.05 eV in PBEsol. Its other charges were started only there, and on another site its levels may differ.", "VASP then ran HSE06 on one of the defect's structures and on the perfect cell, with the atoms held. Those are the states that were stable in r²SCAN or might become so, and the hybrid hasn't tested any other charge. The valence-band top is the perfect cell's highest level, moved by r²SCAN's step from its k-point to the true top, and the gap of 0.6 eV is HSE06's by our DFT code. Spin–orbit coupling is left out, and may narrow that gap by up to a few tenths of an eV.", "The defect is neutral at every Fermi level, with no level found in the gap. No positive state was found to be stable in the gap. No negative state was found to be stable in the gap.", "Counting from the valence-band top, the study from r²SCAN+rVV10's energies, in the same gap, has no level in the gap.", "At a charge of 0, its 2 nearest Cu (at first 2.40 Å away) move about 0.65 Å outwards, its nearest Sn (at first 2.58 Å away) moves about 0.45 Å inwards, and its nearest Cd (at first 2.66 Å away) moves about 0.3 Å inwards.", "No run was made at a negative charge, since the search stops where PBEsol shows no level of the defect's own for more electrons, so such a state isn't ruled out.", "In r²SCAN+rVV10 the crystal's bands meet or nearly do, so its step to the valence-band top is rough."]}, "run_times": {"this_property": ["Our DFT code, r²SCAN single point (8 atoms, 48 k-points): 13 s on 4 vCPUs (AMD EPYC).", "Our DFT code, r²SCAN single point (8 atoms, 420 k-points): 29 s on 16 vCPUs (AMD EPYC).", "Our DFT code, r²SCAN single point with band energies (8 atoms, 245 k-points, bands at 334 k-points): 28 s on 16 vCPUs (AMD EPYC).", "Our DFT code, r²SCAN single point with band energies, 3 runs (8 atoms): from 28 s (100 k-points, bands at 4 k-points) to 79 s (245 k-points, bands at 5 k-points) on 4 vCPUs, summing to 2.7 min.", "Our DFT code, HSE06 single point with band energies, 2 runs (8 atoms, 75 k-points): 2.2 min (bands at 3 k-points) and 2.6 min (bands at 5 k-points) on 16 vCPUs (AMD EPYC).", "Our DFT code, HSE06 single point (8 atoms, 75 k-points): 1.7 min on 16 vCPUs (AMD EPYC).", "Our DFT code, r²SCAN DFPT permittivity and Born charges with their ground state (8 atoms, 45 k-points): 8.8 min on 4 vCPUs (Intel Xeon 6975P-C).", "Our DFT code, r²SCAN DFPT Γ-point phonons with their ground state (8 atoms, 45 k-points): 36 min on 4 vCPUs (AMD EPYC 9R45).", "pydefect, finite-size charge corrections, 4 runs: 2 to 3 s each on 4 vCPUs, summing to 11 s.", "Its runs, timed or not, include those on the perfect crystal, and the semilocal search for the defect's structures."]}}